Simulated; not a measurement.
{"property": "binding energies and charge levels of a defect pair", "host": "zinc-blende GaAs", "formula": "GaAs", "space_group": "F-43m", "defect": "In on a site of Ga next to Si on a site of As", "symbol": "In_Ga–Si_As", "method": "The defects' values and the gaps are calculated by DFT, and not measured. The main ones are the hybrid HSE06's, with r²SCAN's beside them where those were obtained. The program is the DFT code, a plane-wave PAW code, at 420 eV, with one mean-value k-point in each supercell. In every functional the cell is held at r²SCAN's lattice, and the host's sites and the distances between them are r²SCAN's. At each charge r²SCAN relaxed many starts in the small cell (sites, bonds made or broken, spins and random moves), and the best of those in the main cell. HSE06 then relaxed the best few at the charges that might be stable, with further starts where a carrier might settle on one atom. In the main cell the lowest states' energies add r²SCAN's change from that k-point to a 2×2×2 mesh. Charged cells have Kumagai and Oba's correction (Phys. Rev. B 89, 195205), by our own code, with the static permittivity. Band edges are the perfect crystal's in the same functional, a hybrid's from a coarse mesh plus r²SCAN's change to a fine one, and they aren't shifted to the measured gap. As a check of the size, r²SCAN's lowest structures were relaxed again in the large cell. There is no spin–orbit coupling, dispersion term or vibrational energy. Each run's spin is collinear and fixed. Open shells with no net spin were tried only on dangling bonds in a covalent crystal, or where some moments had turned over by themselves. Holes on separate anions were mostly tried only with parallel spins, so their net spin is undecided.", "known_error": "Against 60 measured levels of pairs, most of them in Si and none a deep one in an oxide, this method's HSE06 missed by 0.09 eV on average and by at most 0.42, so close levels or spins may be in the wrong order, and 14 of the 60 came out metastable or at or beyond a band's edge. Against 18 measured binding energies HSE06 missed by 0.21 eV on average and by at most 0.74, nearly always binding too strongly. Other functionals' values weren't checked against measurements. Levels in wide-gap oxides and nitrides are probably less sure, since they move with the share of exact exchange. The large cell moved about 95% of r²SCAN's levels and bindings by 0.09 eV or less, though it tends to move a layered host's further. Searching 61 defects again, with three times the random moves, found a lower state in HSE06 for 5 of them, by 0.2 to 0.5 eV, and at 7 of 183 stable charges.", "definitions": "The two parts are nearest neighbours of their kinds of site, and an interstitial lies beside its partner or on an atom beside it. A binding energy is the separate parts' energy less the pair's, so it's positive where they attract. At a fixed charge the parts share it in the cheapest way that their counted states allow, which may leave a hole (h⁺) or an electron (e⁻) to the crystal. At a given Fermi level each has its own stable charge, and electrons come and go at that level. A neutral defect is the lowest of its neutral state and its charged ones with their carriers given to the crystal, at the band's edge or self-trapped. Each charge has the lowest sites, shape and spin that were found for it, so a level may join states on unlike sites. Levels are thermodynamic. Stable charges, structures and unlabelled values are HSE06's. A level at or just beyond an edge is of a localised state, and may lie inside the real gap, above all where HSE06's is too narrow. Another functional's values are for the same charges, from its own valence band, and may lie outside its own gap. They're left out where no such state was obtained in it, or its lowest isn't counted. A state isn't counted if a carrier has over 30% of its weight spread on the far half of the atoms, so shallow, hydrogen-like levels are missing, and such a donor or acceptor shows as charged across the gap. Nor is one in which the host breaks down at an extreme charge, by joining its anions with more holes than the parts bring or by further atoms leaving their sites, though most that have a milder charge's shape do count, as do most pairs with v_O at +2. Such states weren't searched in full. A state's energy is its cell's less the perfect cell's, with its electrons exchanged at the valence band's top and no reservoir for its atoms. Its nearest atoms are in Å from its middle. An atom's moment is the spin in its share of the cell, which can be a neighbour's dangling bond's. A small v is a vacancy.", "notes_with_values_in_HSE06_unless_they_name_another_method": ["Some of these results are doubtful; see the notes after them."], "band_gap_eV": {"HSE06": 1.35, "r2SCAN": 0.96}, "binding_energies": {"at_fixed_charge": [{"reaction": "In_Ga(0) + Si_As(-1) + h⁺ → In_Ga–Si_As(0)", "binding_eV": {"HSE06": 0.03}}, {"reaction": "In_Ga(0) + Si_As(-1) → In_Ga–Si_As(-1)", "binding_eV": {"HSE06": -0.08, "r2SCAN": -0.09, "r2SCAN_in_the_large_cell": -0.09}}], "by_fermi_level_in_HSE06": [{"fermi_level": "the valence band's top", "reaction": "In_Ga(0) + Si_As(-1) → In_Ga–Si_As(0) + e⁻", "binding_eV": {"HSE06": 0.03}}, {"fermi_level": "mid-gap", "reaction": "In_Ga(0) + Si_As(-1) → In_Ga–Si_As(-1)", "binding_eV": {"HSE06": -0.08}}, {"fermi_level": "the conduction band's bottom", "reaction": "In_Ga(0) + Si_As(-1) → In_Ga–Si_As(-1)", "binding_eV": {"HSE06": -0.08}}], "between_neutral_defects_in_HSE06": {"binding_eV": {"HSE06": 0.03}, "with_their_carriers_in_the_crystal": ["Si_As(-1)"]}, "further_apart_in_r2SCAN": {"charge": -1, "about": "Some pairings beyond nearest neighbours, on the nearest pair's kinds of site, each relaxed once at its spin, with no search. A negative energy means that it's bound more strongly.", "pairings": [{"sites_apart_Å": 4.7, "energy_above_the_nearest_pair_eV": {"r2SCAN": -0.1}}]}}, "stable_charges_in_HSE06": [0, -1], "charge_transition_levels": [{"transition": "(0/-1)", "above_valence_band_eV": {"HSE06": 0.11}, "below_conduction_band_in_HSE06_eV": 1.24}], "parts_alone": {"In_Ga": {"stable_charges_in_HSE06": [0], "charge_transition_levels": []}, "Si_As": {"stable_charges_in_HSE06": [-1], "charge_transition_levels": []}}, "states": [{"method": "HSE06", "charge": 0, "stable_for_fermi_levels_eV": [0.0, 0.11], "net_spin_μB": 1, "structure": "One Si lies on a 4-fold site of As, with 3 Ga at 2.37 Å and 1 In at 2.56 Å. One In lies on a 4-fold site of Ga, with 1 Si at 2.56 Å and 3 As at 2.59 to 2.60 Å. Those two atoms are 2.56 Å apart. Its largest moments, in μB, are 0.13 on Si.", "energy_eV": {"HSE06": 2405.023}, "of_which_Kumagai_Oba_correction_eV": 0, "nearest_atoms": ["Si 0.74 0.73 0.74", "In -0.74 -0.73 -0.74", "Ga 2.04 -0.76 2.04", "Ga 2.04 2.03 -0.77", "Ga -0.77 2.02 2.04", "As -2.27 0.71 -2.27", "As -2.26 -2.26 0.72", "As 0.72 -2.26 -2.26"]}, {"method": "HSE06, with r²SCAN's change to the finer mesh in its energy", "charge": -1, "stable_for_fermi_levels_eV": [0.11, 1.35], "net_spin_μB": 0, "structure": "One In lies on a 4-fold site of Ga, with 1 Si at 2.51 Å and 3 As at 2.60 to 2.61 Å. One Si lies on a 4-fold site of As, with 3 Ga at 2.36 Å and 1 In at 2.51 Å. Those two atoms are 2.51 Å apart.", "energy_eV": {"HSE06": 2405.129}, "of_which_Kumagai_Oba_correction_eV": 0.087, "nearest_atoms": ["In -0.72 0.72 0.72", "Si 0.72 -0.72 -0.72", "Ga -0.73 -2.05 -2.04", "Ga 2.04 0.73 -2.04", "Ga 2.04 -2.04 0.73", "As 0.70 2.27 2.27", "As -2.27 -0.70 2.27", "As -2.27 2.27 -0.70"]}], "search": {"charges_tried": [-3, -2, -1, 0, 1], "r2SCAN_relaxations_in_the_small_cell": 159, "r2SCAN_relaxations_in_the_main_cell": 5, "HSE06_relaxations": 2}, "host_crystal": {"lattice": "relaxed in r²SCAN", "primitive_cell_Å": ["2.8335 -2.8335 0.0000", "-2.8335 0.0000 -2.8333", "2.8335 2.8335 0.0000"], "atoms_Å": ["Ga 0.0000 0.0000 0.0000", "As 1.4167 -1.4167 -1.4167"], "static_permittivity_in_r2SCAN_xx_yy_zz": [13.6, 13.6, 13.6], "supercells": {"small": {"atoms": 64, "nearest_image_Å": 11.3}, "main": {"atoms": 216, "nearest_image_Å": 17.0, "matrix": [[3, 6, 3], [3, 0, 3], [3, 0, -3]], "k_point": [0.23, -0.23, -0.25]}, "large": {"atoms": 440, "nearest_image_Å": 23.7}}}, "notes_on_the_results": {"notes_with_values_in_HSE06_unless_they_name_another_method": ["In_Ga–Si_As(0) is at one k-point alone, with no change to the finer mesh."]}, "run_times": ["search of many r²SCAN relaxations, four at a time, in the small cell, 8 runs (64 atoms): 611 to 1,311 s each on 16 vCPUs (AMD EPYC).", "r²SCAN relaxation, in the main cell: 72 s on 32 vCPUs (AMD EPYC).", "r²SCAN relaxation, in the main cell, 6 runs: 6 to 11 s each on one H100.", "HSE06 band edges, in the primitive cell (2 atoms): 15 s on 32 vCPUs (AMD EPYC).", "r²SCAN band edges, in the primitive cell, 2 runs (2 atoms): 6 to 25 s each on 32 vCPUs (AMD EPYC).", "HSE06 relaxation, in the main cell, 3 runs: 16 to 45 s each on one H100.", "r²SCAN single point, in the main cell on 2×2×2 k-points: 273 s on 32 vCPUs (AMD EPYC).", "r²SCAN single point, in the main cell on 2×2×2 k-points, 5 runs: 11 to 20 s each on one H100.", "r²SCAN single point, in the main cell, 2 runs: 5 to 8 s each on one H100.", "r²SCAN relaxation, in the large cell, 3 runs: 14 to 33 s each on one H100."]}